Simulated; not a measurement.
{"formula": "Ca5ZnO6", "space_group": "C2/m", "property": "electronic permittivity and Born charges", "method": {"name": "HSE06 perturbation theory, with the ions held, on the structure from r²SCAN", "program": "dft", "known_error": "In our tests of HSE06 on 19 crystals without moments, the electronic permittivity was typically 2% from the measured one, and at worst 35% too low."}, "notes": ["The indices and the reflectance, at normal incidence, hold well below the gap and above the vibrations, and the polarisability is by Clausius and Mossotti's relation. A single permittivity is a mean over directions, and the single index and the reflectance follow from the mean electronic permittivity. The principal indices are listed lowest first, and the birefringence is their spread.", "Tensors have x along a and y in the plane of a and b, and a Born tensor is that of the atom at its site's listed position, with a row for each direction of the field. An element's sites are numbered in the structure's order.", "The structure's stability wasn't tested in HSE06.", "The remaining notes are on the crystal's structure and ground state.", "The gap in r²SCAN is typically 20 to 30% too narrow, by our tests."], "values": {"electronic_permittivity": 3.53, "refractive_index": 1.88, "principal_refractive_indices": [1.876, 1.878, 1.881], "birefringence": 0.005, "reflectance_below_the_gap": 0.093, "electronic_polarisability_Å3_per_formula_unit": 17.1, "electronic_permittivity_tensor": [[3.52, 0, 0.01], [0, 3.53, 0], [0.01, 0, 3.54]], "born_charges_e": [{"site": "Ca1", "mean": 2.34, "tensor": [[2.41, 0, 0.07], [0, 2.21, 0], [0.06, 0, 2.41]]}, {"site": "Ca2", "mean": 2.34, "tensor": [[2.25, 0, -0.04], [0, 2.35, 0], [-0.03, 0, 2.41]]}, {"site": "Ca3", "mean": 2.32, "tensor": [[2.38, 0, 0], [0, 2.37, 0], [0, 0, 2.2]]}, {"site": "Zn", "mean": 2.38, "tensor": [[2.38, 0, 0], [0, 2.36, 0], [0, 0, 2.41]]}, {"site": "O1", "mean": -2.33, "tensor": [[-2.36, 0, 0.06], [0, -2.3, 0], [0.05, 0, -2.32]]}, {"site": "O2", "mean": -2.34, "tensor": [[-2.33, 0.03, -0.03], [0.02, -2.35, 0.05], [-0.02, 0.04, -2.35]]}]}, "structure": {"cell": {"a": 5.769, "b": 10.009, "c": 5.758, "beta": 109.37}, "sites": [["Ca", "2a", 0, 0, 0], ["Ca", "4g", 0, 0.3361, 0], ["Ca", "4h", 0, 0.1672, 0.5], ["Zn", "2d", 0, 0.5, 0.5], ["O", "4i", 0.2589, 0, 0.7417], ["O", "8j", 0.2444, 0.3381, 0.7465]], "relaxed_in": "r²SCAN", "starting_structure": "a calculated one from the Alexandria database"}, "ground_state": {"method": "r²SCAN", "program": "dft", "energy_above_hull_meV_per_atom": 58, "magnetic_order": "none"}, "run_times": {"this_property": ["HSE06 single point (12 atoms, 3×3×3 k-mesh): 12 s on 16 vCPUs (AMD EPYC).", "HSE06 DFPT permittivity and Born charges with their ground state (12 atoms, 3×3×3 k-mesh): 3.1 min on 16 vCPUs (AMD EPYC).", "Together these used 54 vCPU-minutes."]}}